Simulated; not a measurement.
{"formula": "RbK2Sn2Cl7", "space_group": "Imm2", "property": "Bader charges", "method": {"name": "r²SCAN+rVV10, with Bader's analysis of the density", "program": "our DFT code", "known_error": "In our tests on over 100 crystals, our DFT code's and VASP's mean charges of an element differed by 0.01 e in the median, and by about 0.3 e at most, in perchlorates, where our DFT code's match a calculation with all the electrons."}, "notes": ["Sites are numbered by element in the order of the structure's list, and are given only where an element's atoms differ by 0.05 e or more.", "A Bader charge is not an oxidation state: in a salt it's usually smaller, and in an alloy it also counts how the atoms share the space.", "Our own script averages the atoms' charges, and gives any maximum of the density on a bond between two like atoms of a non-metal or metalloid to those atoms.", "The values leave out spin–orbit coupling.", "The remaining notes are on the crystal's structure and ground state.", "The gap of a halide in r²SCAN+rVV10 is typically 25 to 35% too narrow, by our tests.", "With spin–orbit coupling a gap in r²SCAN+rVV10 is usually too narrow, so it needn't be nearer the real one than the gap without."], "caution": "The crystal's structure or ground state is in some doubt; see the notes after the results.", "structure": {"cell": {"a": 5.665, "b": 22.945, "c": 6.15}, "sites": [["Rb", "2a", 0, 0, 0], ["K", "4d", 0, 0.2714, 0.2773], ["Sn", "4d", 0, 0.3828, 0.8438], ["Cl", "2b", 0, 0.5, 0.8965], ["Cl", "4d", 0, 0.1225, 0.3138], ["Cl", "4d", 0, 0.2613, 0.7684], ["Cl", "4d", 0, 0.4028, 0.4413]], "relaxed_in": "r²SCAN+rVV10", "starting_structure": "a calculated one from the Alexandria database"}, "values": {"mean_charges_e": {"Rb": 0.9, "K": 0.85, "Sn": 1.29, "Cl": -0.74}, "charges_of_unlike_sites_e": {"Cl1": -0.73, "Cl2": -0.75, "Cl3": -0.78, "Cl4": -0.71}, "mean_basin_volumes_Å3": {"Rb": 30.2, "K": 20.8, "Sn": 24.6, "Cl": 35.5}}, "ground_state": {"method": "r²SCAN+rVV10", "program": "our DFT code", "energy_above_hull_meV_per_atom": 64, "magnetic_order": "none"}, "notes_on_the_results": {"notes": ["The basins leave out 7% of the cell, where the density is under 0.001 electrons per bohr³.", "The remaining notes are on the crystal's structure and ground state.", "The crystal's relaxation moved far from the starting structure."]}, "run_times": {"this_property": ["Our DFT code, r²SCAN+rVV10 single point with Bader charges (12 atoms, 100 k-points): 91 s on 4 vCPUs (Intel Xeon)."]}}